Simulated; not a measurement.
{"formula": "ZrTi4N", "space_group": "C2/c", "property": "plasma frequency and Fermi velocity", "method": {"name": "r²SCAN", "program": "The DFT code and BoltzTraP2 26.3.1", "known_error": "In our tests on 28 metals, its plasma frequencies missed the measured ones by 13% in the median and were mostly too high, most of all in the magnets Fe and FeSn, at 1.7 and 2.6 times the measured."}, "notes": ["BoltzTraP2 interpolated the bands from 799 irreducible k-points. The sums over the Fermi surface are at 300 K, without spin–orbit coupling. The plasma frequency is Drude's, unscreened. All electrons are taken to have one mean free path λ, which isn't calculated. Correlations that make electrons heavier are left out."], "structure": {"cell": {"a": 13.365, "b": 5.224, "c": 5.7, "beta": 105.36}, "sites": [["Zr", "4e", 0, 0.1026, 0.25], ["Ti", "8f", 0.1036, 0.4129, 0.9403], ["Ti", "8f", 0.2098, 0.0725, 0.6631], ["N", "4c", 0.25, 0.25, 0]], "relaxed_in": "r²SCAN", "starting_structure": "a calculated one from the Alexandria database"}, "values": {"plasma_frequency_eV": 1.71, "rms_fermi_velocity_1e5_m_per_s": 1.76, "resistivity_times_mean_free_path_1e-16_ohm_m2": 33.0, "lowest_plasma_frequency_eV": 1.44, "highest_plasma_frequency_eV": 2.12, "resistivity_times_mean_free_path_along_best_axis_1e-16_ohm_m2": 23.9, "resistivity_times_mean_free_path_along_worst_axis_1e-16_ohm_m2": 42.8}, "ground_state": {"method": "r²SCAN", "program": "dft", "energy_above_hull_meV_per_atom": 54, "magnetic_order": "none"}, "notes_on_the_results": {"notes": ["The plasma frequency is 2.12 eV at 11° from c, 1.50 along b and 1.44 at 11° from the normal to the bc plane, with a root mean square of 1.71.", "The resistivity times λ is 23.9 × 10⁻¹⁶ Ω m² at 12° from c, 38.7 along b and 42.8 at 12° from the normal to the bc plane, with a harmonic mean of 33.0."]}, "run_times": {"this_property": ["r²SCAN single point with band energies, 5 runs (12 atoms, 240 k-points): from 15 s (bands at 112 k-points) to 87 s (bands at 799 k-points) on 16 vCPUs, summing to 2.5 min.", "BoltzTraP2, band interpolation and Boltzmann transport, 3 runs (12 atoms, 9 bands): from 4 s (112 irreducible k-points) to 5 s (799 irreducible k-points) on 4 vCPUs (Intel Xeon), summing to 13 s.", "Together these used 42 vCPU-minutes."]}}